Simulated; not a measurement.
{"formula": "Y8PtSb3Te4", "space_group": "R-3m", "property": "relaxed structure and formation energy", "method": {"name": "r²SCAN+rVV10", "program": "dft", "known_error": "On compounds with a large volume per atom in our tests, it missed measured formation enthalpies by 0.06 eV per atom and volumes by 1.7% on average. Its competing phases and elements may have used any of our builds. Put on one zero, their energies agreed within 0.13 meV per atom in nine of ten, but about one magnetic run in fifty ended in another state."}, "notes": ["A learned potential took the relaxation's first steps, and DFT finished it. No distortion of lower symmetry was looked for, except any that an order of spins or orbitals brings, so the crystal may be unstable against one.", "The values with spin–orbit coupling rest on a further run, with no atom moved and the spins started along c. All the others leave it out.", "The hull is built from a list of measured and predicted phases of these elements, in the same method. Most of those were relaxed by a learned potential and then loosely by DFT, which in a few left the potential's cell as it was.", "In our tests the cohesive energies of 22 transition metals missed by 0.4 eV per atom on average, and a compound carries its elements' errors in proportion.", "The states at the Fermi level are averaged over about 0.1 eV.", "A label such as Y1 counts that element's sites, in the structure's order.", "Our list of phases has no other structure of this formula, so none was compared."], "caution": "Some of these results are doubtful; see the notes after them.", "structure": {"cell": {"a": 8.663, "c": 21.413}, "sites": [["Y", "6c", 0, 0, 0.254], ["Y", "18h", 0.1562, 0.8438, 0.0753], ["Pt", "3a", 0, 0, 0], ["Sb", "9e", 0.5, 0, 0], ["Te", "3b", 0, 0, 0.5], ["Te", "9d", 0.5, 0, 0.5]], "relaxed_in": "r²SCAN+rVV10", "before_relaxation": {"source": "a calculated one from the Alexandria database", "space_group": "R-3m", "cell": {"a": 8.686, "c": 21.592}, "sites": [["Y", "6c", 0, 0, 0.2537], ["Y", "18h", 0.1568, 0.8432, 0.0759], ["Pt", "3a", 0, 0, 0], ["Sb", "9e", 0.5, 0, 0], ["Te", "3b", 0, 0, 0.5], ["Te", "9d", 0.5, 0, 0.5]]}}, "values": {"formation_energy_eV_per_atom": -1.487, "energy_above_hull_meV_per_atom": 37, "cohesive_energy_eV_per_atom": 5.19, "band_gap_eV": 0.0, "states_at_fermi_level_per_eV_per_atom": 0.36, "unenhanced_sommerfeld_coefficient_mJ_per_K2_per_mol_of_atoms": 0.85, "density_g_per_cm3": 6.38, "volume_Å3_per_atom": 28.99, "magnetic_order": "ferromagnetic", "kind_of_order_is_decided_in_this_method": false, "net_moment_μB_per_formula_unit": 1.75, "formation_energy_with_spin_orbit_eV_per_atom": -1.484, "band_gap_with_spin_orbit_eV": 0.0, "states_at_fermi_level_with_spin_orbit_per_eV_per_atom": 0.48, "dimensions_of_bonding": 3, "is_polar": false, "nearest_neighbours_Å": {"Y–Pt": 2.84, "Y–Sb": 3.02, "Y–Te": 3.12}, "neighbours": {"Y1": "3 Sb at 3.02 Å and 3 Te at 3.12 Å", "Y2": "1 Pt at 2.84 Å, 2 Sb at 3.04 Å and 3 Te (2 at 3.12 and 1 at 3.30 Å)", "Pt": "6 Y at 2.84 Å [octahedron]", "Sb": "6 Y (2 at 3.02 and 4 at 3.04 Å) [octahedron, angles 82 to 98°]", "Te1": "6 Y at 3.30 Å [TeY₆ octahedron]", "Te2": "6 Y at 3.12 Å [TeY₆ octahedron, angles 81 to 99°]"}, "shortest_distances_of_other_pairs_Å": {"Y–Y": 3.99}, "lowest_mixture_of_other_formulas": [{"formula": "Y3Sb2Te", "space_group": "Immm", "share_of_atoms": 0.562, "formation_energy_eV_per_atom": -1.506, "structure_is_from": "OQMD"}, {"formula": "Y6PtTe5", "space_group": "C2/m", "share_of_atoms": 0.375, "formation_energy_eV_per_atom": -1.583, "structure_is_from": "Alexandria"}, {"formula": "YPt", "space_group": "Pnma", "share_of_atoms": 0.062, "formation_energy_eV_per_atom": -1.322, "structure_is_from": "the Materials Project"}], "energy_above_that_mixture_meV_per_atom": 37}, "notes_on_the_results": {"notes": ["Through its 3 Te, each Y shares edges with 3 Y, and corners with 9 Y (Y–Te–Y 81 to 180°). That count leaves out Pt and Sb.", "The formation energy is relative to hcp Y (ferromagnetic in r²SCAN+rVV10, unlike the real metal; the moments lower that metal by about 40 meV per Y atom), fcc Pt, rhombohedral Sb and trigonal Te.", "The magnetic order is undecided, since a rougher run with opposed spins, which are slight within the atomic spheres, ended near or below parallel spins and wasn't followed up. DFT often gives a metal weak moments that the real one lacks, so this one's may not be real."]}, "run_times": {"relaxation_and_ground_state": ["The learned potential PET-MAD, first guess at the structure, which DFT may not use (16 atoms): 16 s on 4 vCPUs (AMD EPYC).", "r²SCAN+rVV10 single point, 2 runs (16 atoms): 27 s (3×3×3 k-mesh, spin-polarised) and 33 s (4×4×4 k-mesh, light settings) on 4 vCPUs (Intel Xeon).", "r²SCAN+rVV10 single point, 9 runs: from 7 s (16 atoms, 4×4×4 k-mesh, spin-polarised, light settings) to 4.5 min (32 atoms, 32 k-points, spin-polarised, light settings) on 16 vCPUs, summing to 8.2 min.", "r²SCAN+rVV10 relaxation, 2 runs (16 atoms, 108 k-points, 5 steps): 17 s and 82 s (spin-polarised) on 16 vCPUs (Intel Xeon).", "r²SCAN+rVV10 single point with band energies (16 atoms, 8×8×8 k-mesh, bands at 65 k-points, spin-polarised): 97 s on 16 vCPUs (Intel Xeon).", "r²SCAN+rVV10 single point with density of states (16 atoms, 50 k-points, 400-point k-mesh for the density of states, spin-polarised): 39 s on 16 vCPUs (Intel Xeon).", "r²SCAN+rVV10+SOC single point with density of states (16 atoms, 50 k-points, 400-point k-mesh for the density of states): 2.4 min on 16 vCPUs (Intel Xeon).", "Together these used 3.9 vCPU-hours."]}}